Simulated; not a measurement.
{"formula": "Cs3Tl2Br5Cl2", "space_group": "I4/mmm", "property": "band gap", "method": {"name": "HSE06, without phonons or spin–orbit coupling, but for the values that name the coupling", "program": "dft", "known_error": "In our tests HSE06 closed several narrow gaps, of up to 0.3 eV, and an optical one of 0.75 eV. A zero can also be false where the real crystal has a lower symmetry."}, "notes": ["The calculation keeps the crystal's symmetry, so it could miss a gap that needs orbitals or charges to order, or atoms to pair."], "caution": "The crystal's structure or ground state is in some doubt; see the notes after the results.", "values": {"band_gap_eV": 0.0, "band_gap_with_spin_orbit_eV": 0.0}, "structure": {"cell": {"a": 5.671, "c": 28.854}, "sites": [["Cs", "2a", 0, 0, 0], ["Cs", "4e", 0, 0, 0.1843], ["Tl", "4e", 0, 0, 0.397], ["Br", "2b", 0, 0, 0.5], ["Br", "8g", 0, 0.5, 0.0987], ["Cl", "4e", 0, 0, 0.3009]], "relaxed_in": "r²SCAN+rVV10", "starting_structure": "a calculated one from the Alexandria database"}, "ground_state": {"method": "r²SCAN+rVV10", "program": "dft", "energy_above_hull_meV_per_atom": 50, "band_gap_eV": 0.0, "band_gap_with_spin_orbit_eV": 0.0, "magnetic_order": "none"}, "notes_on_the_results": {"notes": ["When HSE06 is made self-consistent with spin–orbit coupling, there is still no gap.", "The remaining notes are on the crystal's structure and ground state.", "In our runs, under 1% of the halogen-rich crystals that began from a measured structure were metals without moments. So the real crystal may distort, split its valences or take moments, and have a gap, though HSE06 seldom opened one in such a metal's own structure."]}, "run_times": {"this_property": ["HSE06 single point with band energies (12 atoms, 49 k-points, bands at 5 k-points): 38 s on 16 vCPUs (Intel Xeon).", "r²SCAN+SOC single point with band energies (12 atoms, 64 k-points, with a search for the band edges over many further k-points): 14 s on 16 vCPUs (AMD EPYC).", "HSE06+SOC single point with band energies (12 atoms, 49 k-points, bands at 4 k-points): 3.3 min on 32 vCPUs (Intel Xeon).", "r²SCAN single point, 2 runs (12 atoms): 7 s (25 k-points) and 22 s (243 k-points) on 4 vCPUs (Intel Xeon).", "r²SCAN single point with band energies (12 atoms, 100 k-points, bands at 60 k-points): 8 s on 16 vCPUs (Intel Xeon).", "Together these used 2.0 vCPU-hours."]}}